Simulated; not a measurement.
{"formula": "As", "space_group": "R-3m", "property": "relaxed structure and ground state", "method": {"name": "vdW-DF3-opt2", "program": "VASP 6.6.1", "in_general": "The crystal is relaxed with density functional theory in VASP, a plane-wave PAW code, using vdW-DF3-opt2, a nonlocal van der Waals functional, with spin. DFT starts from a learned potential's guess (PET-MAD or PET-OMat) where that lies near the starting structure, and from the starting structure too where the guess goes far. A few collinear magnetic orders are tried wherever a moment survives, and the relaxation keeps the starting symmetry unless such an order lowers it. All this is at 0 K, for perfectly ordered crystals, without zero-point energy, spin–orbit coupling or a Hubbard U. VASP gives the energies, forces and stresses, and our own optimiser moves the atoms and the cell, with the stress corrected for the finite cutoff."}, "notes": ["Formation energy: 0.000 eV per atom, from grey As (space group R-3m)."], "structure": {"cell": {"a": 3.803, "c": 10.539}, "sites": [["As", "6c", 0, 0, 0.2277]], "relaxed_in": "vdW-DF3-opt2", "starting_structure": "a measured one from the Crystallography Open Database", "before_relaxation": {"space_group": "R-3m", "cell": {"a": 3.76, "c": 10.547}, "sites": [["As", "6c", 0, 0, 0.2271]]}}, "values": {"volume_Å3_per_atom": 22.0, "density_g_per_cm3": 5.66, "formation_energy_eV_per_atom": 0.0, "band_gap_eV": 0.0, "magnetic_order": "none"}, "measured": ["Measured at 299 K: a = 3.760 Å and c = 10.547 Å (Schiferl and Barrett, Journal of Applied Crystallography, 1969; COD 9009652). The relaxed volume is 2.2% larger. In the measured cell, the relaxed fractional coordinates put every atom within 0.01 Å of its measured place."], "notes_on_the_results": {"notes": ["Relaxed As: space group R-3m, 2 atoms in the primitive cell, 22.00 Å³ per atom, 5.66 g/cm³", "Neighbours: As has 3 As at 2.55 Å.", "The strongest bonds, judged by their lengths, form layers, and the shortest contact between those is As–As at 3.13 Å.", "DFT ends in this structure both from the starting structure and from a learned potential's guess.", "Magnetism: no moments survive from a start with parallel spins.", "Band gap (vdW-DF3-opt2): none, as the valence and conduction bands overlap, by at least 0.58 eV. The density of states at the Fermi level, averaged over about 0.1 eV, is 0.09 per eV per atom."]}, "run_times": {"this_calculation": ["VASP, vdW-DF3-opt2 single point, 2 runs (2 atoms, spin-polarised, light settings): 13 s (100 k-points) and 21 s (108 k-points) on 16 vCPUs (AMD EPYC).", "The learned potential PET-OMat, finite-difference Hessian to precondition DFT's relaxation, 5 runs (2 atoms): 7 to 9 s each on 4 vCPUs (AMD EPYC), summing to 42 s.", "VASP, vdW-DF3-opt2 relaxation, 5 runs (2 atoms): from 29 s (100 k-points, 4 steps) to 3.5 min (11×11×11 k-mesh, 8 steps) on 16 vCPUs, summing to 7.7 min.", "VASP, vdW-DF3-opt2 single point with band energies (2 atoms, 10×10×10 k-mesh, bands at 1,382 k-points): 93 s on 16 vCPUs (AMD EPYC).", "Together these used 2.7 vCPU-hours."]}}